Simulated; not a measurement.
{"formula": "CaCu6Ga2", "space_group": "P4/mmm", "property": "orbital make-up of the electronic states", "method": {"name": "r²SCAN, with Löwdin's projections of the states", "program": "our DFT code", "known_error": "In our tests on 61 crystals, our DFT code and VASP agreed within 0.05 eV on a centre and 1 point on a share nine times in ten, but another choice of orbitals often changes a share by 10 to 60% of itself, and typically moves a centre by 0.1 eV, or by 0.3 for an early metal's d and 0.7 for a metal's p."}, "notes": ["Our DFT code projects the states on free atoms' orbitals, made orthogonal by Löwdin's method, and our own script averages over energy, so counts and shares are approximate.", "A shell's centre is the mean energy of the middle 80% of its filled states, over all its element's atoms, and its marks are the means around their 10% and 90% points. Its count includes its share of the bonds, so a formally empty shell has one too.", "Energies are from the Fermi level, and states are counted down to −12 eV, or −17 for Ga 4s and Ga 4p. A shell may have gaps between its marks, so its centre is a mean and needn't be a level. Weight in a distant band can pull a mark far out, and the centre too.", "Densities of states are of both spins, and are converged to about 5%, except beside narrow peaks and in dips. Those at the Fermi level are averaged over about 0.1 eV, so beside a steep edge they take in its tail.", "The rest of the states lies in shells that aren't named, such as most elements' outer s, or in no orbital, as between the atoms. Most metals' empty p shells aren't projected on, so their neighbours' counts and shares take in part of that weight.", "The empty d shell of Ca is projected on for the shares, and not for the counts.", "The d shell of Ca is wide enough to take in part of the neighbours' states, so its weight at the Fermi level can be too high."], "values": {"filled_shells": {"Cu 3d": {"electrons_per_atom": 9.8, "centre_eV": -3.06, "lower_mark_eV": -4.4, "upper_mark_eV": -1.9}, "Ga 4s": {"electrons_per_atom": 1.3, "centre_eV": -6.79, "lower_mark_eV": -9.0, "upper_mark_eV": -2.0}, "Ga 4p": {"electrons_per_atom": 2.9, "centre_eV": -2.77, "lower_mark_eV": -6.4, "upper_mark_eV": -0.4}}, "states_at_the_fermi_level_per_eV_per_atom": 0.34, "mean_states_per_eV_per_atom_in_ranges_from_the_fermi_level": {"−1.5 to 0 eV": 0.43, "−0.3 to 0 eV": 0.34, "0 to 0.3 eV": 0.35, "0 to 1.5 eV": 0.31}, "shares_at_the_fermi_level_percent": {"Ga 4p": 34, "Cu 3d": 21, "Ca 3d": 11, "Ga 4s": 3, "the rest": 31}, "states_at_the_fermi_level_per_eV_per_atom_of_its_element": {"Ca 3d": 0.35, "Cu 3d": 0.1, "Ga 4s": 0.052, "Ga 4p": 0.52}}, "structure": {"cell": {"a": 4.09, "c": 7.961}, "sites": [["Ca", "1a", 0, 0, 0], ["Cu", "1b", 0, 0, 0.5], ["Cu", "1d", 0.5, 0.5, 0.5], ["Cu", "4i", 0, 0.5, 0.325], ["Ga", "2h", 0.5, 0.5, 0.1598]], "relaxed_in": "r²SCAN", "starting_structure": "a calculated one from the Alexandria database"}, "ground_state": {"method": "r²SCAN", "program": "our DFT code", "energy_above_hull_meV_per_atom": 41, "magnetic_order": "none"}, "notes_on_the_results": {"notes": ["Within 1.5 eV of the Fermi level the density of states, per eV and atom and averaged over about 0.1 eV, is highest (0.57) at −1.40 eV. Within 1.5 eV of the Fermi level it is lowest (0.27) at the upper end of that range."]}, "run_times": {"this_property": ["Our DFT code, r²SCAN single point with density of states, 2 runs (9 atoms, 405 k-points, 2,304-point k-mesh for the density of states): 17 to 20 s each on 16 vCPUs (AMD EPYC).", "Of these, the runs added for the analysis of the shells (methods run: r²SCAN) used 5.3 vCPU-minutes.", "Of these, the runs added for the analysis of the Fermi level (methods run: r²SCAN) used 4.5 vCPU-minutes.", "A calculation may also rest on runs that weren't added for it."]}}